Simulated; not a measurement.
{"formula": "DyNiSb", "space_group": "F-43m", "property": "relaxed structure and ground state", "method": {"name": "r²SCANh", "program": "our DFT code", "in_general": "The crystal is relaxed with density functional theory in our DFT code, a plane-wave PAW code, using r²SCANh, a hybrid of r²SCAN with a tenth of exact exchange, with spin. DFT starts from a learned potential's guess (PET-MAD or PET-OMat) where that lies near the starting structure, and from the starting structure too where the guess goes far. A few collinear magnetic orders are tried wherever a moment survives, and the relaxation keeps the starting symmetry unless such an order lowers it. All this is at 0 K, for perfectly ordered crystals, without zero-point energy, spin–orbit coupling, a Hubbard U or long-range dispersion forces. Here r²SCAN relaxes each crystal first and searches its magnetic orders. r²SCANh then relaxes it again on a coarser k-mesh, and its energy is corrected to the usual mesh by the change that r²SCAN shows between the two. That leaves an error of about 2 meV per atom in an insulator, and up to 20 in a metal. Where both functionals give a crystal no moments and a gap of over 0.15 eV, and r²SCAN shows that the coarser mesh displaces its structure, that is corrected in the same way.", "caveats": ["Elemental Ni's magnetic order and energy are in doubt, since its d orbitals have several states. In our tests in HSE06, a ferromagnet of lower symmetry lay 0.05 eV per atom below the cubic one that was compared.", "Holding 4f in the core can leave false steps in formation energy against La and Lu, which keep it in the valence. We haven't measured them in r²SCANh. A frozen 4f shell overstates the lanthanides' contraction. In our r²SCAN tests against measured cells, insulators' volumes were typically 2% too large with Pr or Nd and 1 to 2% too small with Dy to Tm, against 0.5% too large with Y, La or Lu.", "Our PAW files hold the 4f electrons of Dy in the core, as those of a trivalent ion, so its 4f moments and levels are left out unless a method treats that shell by name."]}, "notes": ["Dy is calculated as trivalent, with its 4f electrons held in the core, so their moment and levels are left out. Its PAW file is pslibrary's, regenerated by Quantum ESPRESSO 7.5's atomic code with an added f projector that was set by agreement with VASP.", "Holding 4f in the core can leave false steps in formation energy against La and Lu, which keep it in the valence. We haven't measured them in r²SCANh. A frozen 4f shell overstates the lanthanides' contraction. In our r²SCAN tests against measured cells, insulators' volumes were typically 2% too large with Pr or Nd and 1 to 2% too small with Dy to Tm, against 0.5% too large with Y, La or Lu.", "Elemental Ni's magnetic order and energy are in doubt, since its d orbitals have several states. In our tests in HSE06, a ferromagnet of lower symmetry lay 0.05 eV per atom below the cubic one that was compared."], "values": {"volume_Å3_per_atom": 20.8, "density_g_per_cm3": 9.13, "formation_energy_eV_per_atom": -1.077, "band_gap_eV": 0.7, "least_direct_gap_eV": 1.67, "magnetic_order_without_4f_moments": "none"}, "structure": {"cell": {"a": 6.296}, "sites": [["Dy", "4a", 0, 0, 0], ["Ni", "4c", 0.25, 0.25, 0.25], ["Sb", "4b", 0.5, 0.5, 0.5]], "relaxed_in": "r²SCANh", "starting_structure": "a measured one from the Crystallography Open Database", "before_relaxation": {"space_group": "F-43m", "cell": {"a": 6.308}, "sites": [["Dy", "4a", 0, 0, 0], ["Ni", "4c", 0.25, 0.25, 0.25], ["Sb", "4b", 0.5, 0.5, 0.5]]}}, "measured": ["Measured at an unlisted temperature: a = 6.308 Å (Proc. Rare Earth Res. Conf., 11th 2, 642, 1974; COD 1524279). The relaxed volume is 0.6% smaller."], "notes_on_the_results": {"notes": ["Relaxed DyNiSb: space group F-43m, 3 atoms in the primitive cell, 20.80 Å³ per atom, 9.13 g/cm³", "Neighbours: Dy has 4 Ni at 2.73 Å and 6 Sb at 3.15 Å. Ni has 4 Sb at 2.73 Å and 4 Dy at 2.73 Å. Sb has 4 Ni at 2.73 Å and 6 Dy at 3.15 Å.", "Formation energy: −1.077 eV per atom, from hcp Dy (space group P6_3/mmc, with weak ferromagnetic 5d moments in r²SCANh), ferromagnetic fcc Ni (space group Fm-3m) and rhombohedral Sb (space group R-3m).", "Magnetism: no moments. Dy's 4f moment is left out, since its 4f electrons are held in the core. No lower state with moments came from a search in r²SCAN, or from a start with high spins in r²SCANh.", "r²SCAN had relaxed the crystal to 20.93 Å³ per atom.", "Band gap (r²SCANh): 0.70 eV, indirect, from Γ to X. The least direct gap is 1.67 eV, at a point near k = (0.17, 0.06, 0). On this structure r²SCAN's gap is 0.42 eV, and its least direct gap is 1.34 eV. Here k is in the reciprocal axes of the conventional cell."]}, "run_times": {"this_calculation": ["Our DFT code, r²SCAN single point, 5 runs (3 atoms): from 4 s (5×5×5 k-mesh, spin-polarised) to 5 s (864 k-points) on 4 vCPUs, summing to 21 s.", "Our DFT code, r²SCAN relaxation (3 atoms, 7×7×7 k-mesh, 4 steps): 4 s on 4 vCPUs (AMD EPYC).", "Our DFT code, r²SCANh single point, 4 runs (3 atoms): from 6 s (6×6×6 k-mesh) to 63 s (5×5×5 k-mesh, spin-polarised) on 16 vCPUs, summing to 2.4 min.", "Our DFT code, r²SCANh relaxation (3 atoms, 5×5×5 k-mesh, 4 steps): 50 s on 16 vCPUs (Intel Xeon).", "Our DFT code, r²SCAN single point with band energies, 3 runs (3 atoms, 7×7×7 k-mesh): from 3 s (bands at 15 k-points) to 7 s (bands at 72 k-points) on 4 vCPUs (Intel Xeon), summing to 15 s.", "Our DFT code, r²SCANh single point with band energies (3 atoms, 6×6×6 k-mesh, bands at 1 k-point): 9 s on 16 vCPUs (AMD EPYC).", "Together these used 57 vCPU-minutes."]}}